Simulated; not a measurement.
{"formula": "BaHgS2", "space_group": "Pmc2_1", "property": "orbital make-up of the electronic states", "method": {"name": "r²SCAN+rVV10, with Löwdin's projections of the states", "program": "our DFT code", "known_error": "In our tests on 61 crystals, our DFT code and VASP agreed within 0.05 eV on a centre and 1 point on a share nine times in ten, but another choice of orbitals often changes a share by 10 to 60% of itself, and typically moves a centre by 0.1 eV, or by 0.3 for an early metal's d and 0.7 for a metal's p."}, "notes": ["Our DFT code projects the states on free atoms' orbitals, made orthogonal by Löwdin's method, and our own script averages over energy, so counts and shares are approximate.", "A shell's centre is the mean energy of the middle 80% of its filled states, over all its element's atoms, and its marks are the means around their 10% and 90% points. Its count includes its share of the bonds, so a formally empty shell has one too.", "Energies are from the valence-band top, and states are counted down to −17 eV. A shell may have gaps between its marks, so its centre is a mean and needn't be a level. Weight in a distant band can pull a mark far out, and the centre too.", "The shares of the highest filled and the lowest empty state are means over any states that are degenerate with them. Those within 0.3 eV can differ, since a flatter band nearby can outweigh that state.", "The empty d shell of Ba is projected on for the shares, and not for the counts.", "The d shell of Ba is wide enough to take in part of the neighbours' states, so its weight in the filled states can be too high.", "These states are calculated without spin–orbit coupling, which would split Ba 5p and Hg 5d.", "The remaining notes are on the crystal's structure and ground state.", "The gap in r²SCAN+rVV10 is typically 20 to 30% too narrow, by our tests."], "caution": "Some of these results are doubtful; see the notes after them.", "structure": {"cell": {"a": 4.218, "b": 14.363, "c": 7.337}, "sites": [["Ba", "2a", 0, 0.1015, 0], ["Ba", "2a", 0, 0.3911, 0.3221], ["Hg", "2b", 0.5, 0.142, 0.5035], ["Hg", "2b", 0.5, 0.3523, 0.8395], ["S", "2a", 0, 0.2234, 0.6155], ["S", "2b", 0.5, 0.0159, 0.2745], ["S", "2b", 0.5, 0.262, 0.1067], ["S", "2b", 0.5, 0.4688, 0.6142]], "relaxed_in": "r²SCAN+rVV10", "starting_structure": "a measured one from the Crystallography Open Database"}, "values": {"filled_shells": {"Ba 5p": {"electrons_per_atom": 6.0, "centre_eV": -11.98, "lower_mark_eV": -12.9, "upper_mark_eV": -11.0}, "Hg 5d": {"electrons_per_atom": 9.9, "centre_eV": -6.43, "lower_mark_eV": -6.9, "upper_mark_eV": -5.4}, "S 3p": {"electrons_per_atom": 5.2, "centre_eV": -1.71, "lower_mark_eV": -4.7, "upper_mark_eV": -0.6}}, "shares_within_0.3_eV_of_the_valence_band_top_percent": {"S 3p": 86, "Hg 5d": 8, "Ba 5d": 3, "the rest": 3}, "shares_within_0.3_eV_of_the_conduction_band_bottom_percent": {"S 3p": 41, "Ba 5d": 4, "Hg 5d": 4, "the rest": 51}, "shares_of_the_highest_filled_state_percent": {"S 3p": 87, "Hg 5d": 7, "Ba 5d": 4, "the rest": 3}, "shares_of_the_lowest_empty_state_percent": {"S 3p": 40, "Ba 5d": 4, "Hg 5d": 4, "the rest": 52}}, "ground_state": {"method": "r²SCAN+rVV10", "program": "our DFT code", "energy_above_hull_meV_per_atom": 0, "magnetic_order": "none"}, "notes_on_the_results": {"notes": ["The highest energy at which Ba 5p holds most of the states is −11.45 eV, with no empty range between that and the next filled states.", "The rest of the states lies in shells that aren't named, such as most elements' outer s, or in no orbital, as between the atoms. At the conduction-band bottom it is so large that the named shells are a poor description. Most metals' empty p shells aren't projected on, so their neighbours' counts and shares take in part of that weight."]}, "run_times": {"this_property": ["Our DFT code, r²SCAN+rVV10 single point with density of states, 2 runs (16 atoms, 72 k-points, 416-point k-mesh for the density of states): 64 to 68 s each on 16 vCPUs (AMD EPYC).", "Of these, the runs added for the analysis of the shells (methods run: r²SCAN+rVV10) used 17 vCPU-minutes.", "Of these, the runs added for the analysis of the band edges (methods run: r²SCAN+rVV10) used 18 vCPU-minutes.", "A calculation may also rest on runs that weren't added for it."]}}